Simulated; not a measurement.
{"formula": "SrAl3AmO7", "space_group": "Cmm2", "property": "band gap", "method": {"name": "HSE06, without phonons or spin–orbit coupling", "program": "our DFT code", "known_error": "We have no test on such magnets, and in our tests on four magnetic dioxides of actinides HSE06 missed the measured gap by 0.3 eV on average."}, "notes": ["Whether the gap is direct is judged in the zone of the magnetic cell, which is twice as large as the crystal's primitive cell and folds its bands.", "With americium this gap may depend on the code: in our one test, of its diiodide, VASP's was 0.4 eV narrower than our DFT code's.", "HSE06 with spin–orbit coupling isn't set up here for magnets.", "Spin–orbit coupling, which is left out, splits a partly filled f shell, and may change this gap markedly.", "The remaining notes are on the crystal's structure and ground state.", "Nearly all the compounds of Am from which the hull is built are copies of like elements' compounds, so a missing competing phase is likelier than usual.", "A partly filled 5f shell has several states in r²SCAN, and a calculation can end in one that is up to 0.1 eV per atom above the lowest, with another gap and another ranking of the magnetic orders. In our tests against measurement, r²SCAN bound trivalent americium too weakly, by about 0.8 eV for each Am atom, and tetravalent by 0.4. So it can make americium divalent where it really isn't.", "The ground state's moments on americium are the spins alone, without the orbital moments that spin–orbit coupling brings. In trivalent americium, the usual kind, the orbital moment cancels the spin, so americium may really have no moment.", "r²SCAN puts the filled 5f levels of americium too high and the empty ones too low, so the real gap may be much wider than r²SCAN's, as it was by 1.5 to 2 eV in our tests of three dioxides.", "The ground state's band edges weren't searched for again with spin–orbit coupling, so its gap with that may be too wide. The ground state's two gaps alone don't show whether spin–orbit coupling has inverted the bands.", "r²SCAN can choose the wrong magnetic order, or give one to a crystal that really has none."], "values": {"band_gap_eV": 3.54, "gap_type": "indirect, but nearly direct", "least_direct_gap_eV": 3.55, "band_gap_with_spin_orbit_eV": null}, "structure": {"cell": {"a": 11.062, "b": 11.134, "c": 5.19}, "sites": [["Sr", "4e", 0, 0.1615, 0], ["Al", "4c", 0.25, 0.25, 0.4942], ["Al", "4d", 0.1461, 0, 0.5298], ["Al", "4e", 0, 0.3584, 0.4528], ["Am", "4d", 0.3382, 0, 0.9782], ["O", "2a", 0, 0, 0.6494], ["O", "2b", 0, 0.5, 0.3052], ["O", "4d", 0.1548, 0, 0.1968], ["O", "4e", 0, 0.3697, 0.7879], ["O", "8f", 0.1254, 0.2903, 0.3054], ["O", "8f", 0.2164, 0.1233, 0.6871]], "relaxed_in": "r²SCAN", "starting_structure": "a guess, made by putting other elements into another crystal's structure, with its cell estimated from like compounds, by learned potentials and a fit to DFT's volumes"}, "ground_state": {"method": "r²SCAN", "program": "our DFT code", "energy_above_hull_meV_per_atom": 13, "band_gap_eV": 0.81, "band_gap_with_spin_orbit_eV": 0.52, "magnetic_order": "antiferromagnetic"}, "run_times": {"this_property": ["Our DFT code, HSE06 single point with band energies, 2 runs (48 atoms, 12 k-points, bands at 5 k-points, spin-polarised): 13 to 17 min each on 32 vCPUs (Intel Xeon).", "Our DFT code, PBEsol+U single point, 2 runs (48 atoms, 6 k-points, spin-polarised): 65 to 82 s each on 4 vCPUs (Intel Xeon).", "Our DFT code, PBEsol+U search for the lowest filling of the orbitals (48 atoms, 6 k-points, spin-polarised, light settings): 6.3 min on 4 vCPUs (Intel Xeon).", "Together these used 17 vCPU-hours."]}}